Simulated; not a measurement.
{"formula": "Ba2SrWO6", "space_group": "R-3", "property": "point defect", "of": {"defect": "Ba vacancy"}, "method": {"name": "r²SCAN supercell at one k-point, searched from several starting structures in PBEsol, corrected for its size, and set against HSE06's band edges", "program": "VASP 6.6.1, with our DFT code for the band edges and the permittivity, and pydefect 0.10.1 for the correction"}, "notes": ["Charges from +2 to −2 were calculated, in a supercell of 60 atoms whose images lie 10.4 Å apart. There, at one mean-value k-point, away from Γ, VASP relaxed 27 defect structures with PBEsol, and then, with r²SCAN, the best at each charge that the defect held. A relaxation stops, often at its first step in the second functional, once it is predicted to gain under 4 meV more in the first or 8 meV in the second, and that gain is counted. One that runs out of steps may have up to 50 meV left. The size correction (after Kumagai and Oba) uses a static permittivity of 21 to 43 by axis.", "The band edges are HSE06's, by our DFT code, 4.4 eV apart. Aligned by the mean electrostatic potential, HSE06's valence-band top lies 0.72 eV below r²SCAN's, and its conduction-band bottom 0.36 eV above r²SCAN's, whose gap is 3.36 eV with the supercell's settings. These values leave out spin–orbit coupling, which narrows the ground state's gap by 0.02 eV. Unless it is said below, a deep level stays put while those edges move, so its depth changes by that edge's shift.", "The remaining notes are on the crystal's structure and ground state.", "In a wide-gap oxide of Ti, V, Nb, Ta, Mo or W, the gap in r²SCAN is typically 0 to 15% below the measured edge of absorption, by our tests."], "caution": "Some of these results are doubtful; see the notes after them.", "values": {"stable_charges": null, "transition_levels": null, "formation_energy_with_fermi_level_at_valence_band_top_eV": null, "formation_energy_with_fermi_level_in_mid_gap_eV": null}, "structure": {"cell": {"a": 6.125, "c": 14.634}, "sites": [["Ba", "6c", 0, 0, 0.2525], ["Sr", "3a", 0, 0, 0], ["W", "3b", 0, 0, 0.5], ["O", "18f", 0.0444, 0.4612, 0.2426]], "relaxed_in": "r²SCAN", "starting_structure": "a calculated one from the Materials Project"}, "ground_state": {"method": "r²SCAN", "program": "our DFT code", "energy_above_hull_meV_per_atom": 0, "magnetic_order": "none"}, "notes_on_the_results": {"notes": ["The defect's levels aren't settled, since at a charge of 0 the whole cell rearranged. Started from the same rearrangement, the perfect supercell gains nothing that matters in PBEsol, so the rearrangement is the defect's own, and reaches too far for this cell.", "The study goes on without counting those runs of the defect, so none of the numbers below is settled. As the Fermi level rises through the gap, the defect's charge goes from +2 to −1, then −2. (+2/−1) lies 0.96 eV above the valence-band top and 3.48 eV below the conduction-band bottom. It takes more than one electron at once (negative U), and there the charge +1 lies 0.31 eV higher and 0 lies 0.16 eV higher. (−1/−2) lies 1.35 eV above the valence-band top and 3.09 eV below the conduction-band bottom: its hole traps itself on a pair of O that were 2.65 Å apart. That comes from the closed shell's own orbital, counted from the band edge, which avoids the self-interaction that spreads such a carrier. This level moves with that edge, so HSE06's shift is no part of its depth.", "At a charge of −2, its 9 nearest O (at first 2.70 to 3.12 Å away) move about 0.2 Å outwards. At a charge of +2, its 9 nearest O (at first 2.70 to 3.12 Å away) move by up to 0.5 Å outwards and 0.5 Å inwards, and 4 atoms have between them formed 2 O–O bonds of 1.49 Å. At a charge of −1 the defect has the trapped hole. It is shared by two O, which close from 2.65 to 2.23 Å and hold 48% and 42% of its orbital.", "Formation energy, not settled: 0.95 eV with the Fermi level in mid-gap (1.17 eV at the valence-band top and −3.48 eV at the conduction-band bottom), under the conditions of growth that favour the defect most, with a chemical potential, counted from the element at 0 K, of −5.18 eV for Ba, in equilibrium with O₂ gas at 1000 K and 1 bar, solid Ba₂WO₅ from the Materials Project and solid Sr₇W₄O₁₉ from the Materials Project. Under the conditions that favour it least, it costs 3.98 eV more. Where the energy is below zero, the defect would form until it had moved the Fermi level.", "At a charge of −1 the defect can capture an electron from the conduction-band bottom, which frees 3.09 eV. Its luminescence isn't settled, since its levels aren't, so these numbers are only for information. The atoms then move, by 5.2 amu^½ Å in mass-weighted distance, and give 1.67 eV to phonons, so the emission peaks at 1.42 eV. Of that relaxation, 0.50 eV is the correction for the cell's size, mostly for the ions' polarisation beyond it. The motion and its forces are only those within the cell. By the forces that set off that motion, the phonons' mean energy is 53 meV, and so the Huang–Rhys factor is 32. That makes the band 0.70 eV wide at half its height in the cold, and 0.80 eV at 300 K. The two states' parabolas cross 0.30 eV up, which is the classical barrier to capture without light. Any error in HSE06's gap passes into these energies.", "At a charge of +2, +1 and 0 at least one starting structure didn't settle, or rearranged the whole cell, and is left out. At a charge of 0 or above, the vacancy's holes can bond the anions around it in many ways. So further starting structures brought those anions together, or moved one towards the empty site. The most promising new structures, if any, were also relaxed in r²SCAN, and count where it finds them clearly lower. A still lower one isn't ruled out.", "These further numbers aren't settled. Another state at a charge of 0 isn't counted, since the whole cell rearranged. If it is counted, then by r²SCAN's own states, at +2, +1, 0 and −2, without the trapped one, (+2/0) lies 0.80 eV above the valence-band top, and (0/−2) lies 1.32 eV above the valence-band top.", "Another form of this crystal is 1 meV per atom lower, so this one may be unstable to a distortion that this supercell can't hold."], "on_the_method": {"known_error": "This sort of defect wasn't checked systematically, but donors' levels deeper than 0.1 eV were 0.4 eV from measured ones on average, and anion vacancies' 0.6 eV; formation energies were 0.5 eV off for Schottky and Frenkel pairs, nearly all in halides, and a like calculation of neutral oxygen vacancies was 0.8 eV off."}}, "run_times": {"this_property": ["Our DFT code, r²SCAN single point (10 atoms, 4×4×4 k-mesh): 7 s on 4 vCPUs (AMD EPYC).", "Our DFT code, HSE06 single point with band energies (10 atoms, 3×3×3 k-mesh, bands at 2 k-points): 21 s on 16 vCPUs (AMD EPYC).", "Our DFT code, r²SCAN single point with band energies (10 atoms, 5×5×5 k-mesh, bands at 4 k-points): 6 s on 4 vCPUs (AMD EPYC).", "Our DFT code, r²SCAN DFPT Γ-point phonons, permittivity and Born charges with their ground state (10 atoms, 4×4×4 k-mesh, further k-points of its own for the field's response): 17 s on 16 vCPUs (AMD EPYC).", "pydefect, finite-size charge corrections, 31 runs: 2 to 5 s each on 4 vCPUs (AMD EPYC), summing to 80 s.", "Its runs, timed or not, include those on the perfect crystal, and any on an element, but not those behind its hull of competing phases."]}}